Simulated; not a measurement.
{"formula": "ThZr2F12", "space_group": "C2/m", "property": "Seebeck coefficient against doping and temperature", "of": {"carriers": "holes"}, "method": {"name": "Boltzmann equation at a constant relaxation time, on HSE06's bands with spin–orbit coupling, as our own script fitted them to its levels and r²SCAN's", "program": "The DFT code and BoltzTraP2 26.3.1", "known_error": "In our only tests with gaps over 1 eV in r²SCAN, on three oxides and TiCoSb, whose gaps reach 2.2 eV, it fell short of all 14 measured coefficients, typically by a third."}, "notes": ["BoltzTraP2 interpolated the bands from 51 k-points that symmetry leaves distinct, and misses further points near the edges by about 4 meV.", "Each mass is that of one parabolic band with as many holes and the same conductivity or Seebeck coefficient.", "The values without an axis are for grains of all orientations side by side. In so low a symmetry the axes are the conductivity's principal ones, which are found anew at each doping and temperature.", "While one sign of carrier conducts, the coefficient depends on how the relaxation time changes with energy, and not on its length. The second set of values has scattering in proportion to the density of states, which in doped crystals missed measurements by more, nearly always falling short, and sometimes had the wrong sign.", "Doping only moves the Fermi level in the static crystal's bands, which is crude at 10²¹ per cm³. Phonon drag and polarons are left out, and whether the crystal can be so doped or so heated isn't calculated.", "The remaining notes are on the crystal's structure and ground state.", "The gap of a halide in r²SCAN is typically 25 to 35% too narrow, by our tests."], "caution": "Some of these results are doubtful; see the notes after them.", "values": {"net_doping_per_cm3": [1e+18, 1e+19, 1e+20, 1e+21], "seebeck_coefficient_microvolt_per_K": {"300 K": [820, 622, 424, 224], "600 K": [839, 641, 442, 240], "900 K": [855, 657, 458, 257]}, "seebeck_coefficient_with_scattering_by_density_of_states_microvolt_per_K": {"300 K": [810, 612, 415, 232], "600 K": [845, 647, 448, 247], "900 K": [854, 655, 456, 255]}, "seebeck_coefficient_by_axis_microvolt_per_K": {"best conducting": {"300 K": [831, 633, 434, 234], "600 K": [840, 641, 442, 239], "900 K": [849, 650, 452, 250]}, "second": {"300 K": [779, 581, 382, 181], "600 K": [842, 643, 445, 248], "900 K": [888, 690, 492, 296]}, "third": {"300 K": [784, 586, 387, 186], "600 K": [832, 634, 435, 236], "900 K": [870, 672, 474, 276]}}, "conductivity_over_relaxation_time_1e18_per_ohm_m_s": {"300 K": [0.0017, 0.017, 0.17, 1.6], "600 K": [0.0013, 0.013, 0.13, 1.2], "900 K": [0.00096, 0.0096, 0.096, 0.92]}, "conductivity_over_relaxation_time_by_axis_1e18_per_ohm_m_s": {"best conducting": {"300 K": [0.004, 0.04, 0.4, 3.9], "600 K": [0.0031, 0.031, 0.31, 3.0], "900 K": [0.0023, 0.023, 0.23, 2.2]}, "second": {"300 K": [0.0007, 0.0069, 0.069, 0.6], "600 K": [0.00043, 0.0043, 0.042, 0.4], "900 K": [0.00036, 0.0036, 0.036, 0.34]}, "third": {"300 K": [0.00041, 0.0041, 0.04, 0.36], "600 K": [0.00025, 0.0025, 0.025, 0.23], "900 K": [0.00019, 0.0019, 0.019, 0.19]}}, "fermi_level_below_the_valence_band_top_eV": {"300 K": [-0.19, -0.13, -0.07, -0.01], "600 K": [-0.43, -0.31, -0.19, -0.07], "900 K": [-0.67, -0.5, -0.32, -0.13]}, "conductivity_mass_in_electron_masses": {"300 K": [17, 17, 17, 17], "600 K": [22, 22, 23, 23], "900 K": [29, 29, 29, 31]}, "seebeck_mass_in_electron_masses": {"300 K": [13, 13, 13, 12], "600 K": [7.3, 7.3, 7.2, 6.7], "900 K": [5.5, 5.5, 5.5, 5.2]}, "highest_power_factor_over_relaxation_time_1e10_W_per_m_K2_s": {"300 K": 8.1, "600 K": 6.9, "900 K": 6.1}, "doping_at_that_power_factor_per_cm3": {"300 K": 1e+21, "600 K": 1e+21, "900 K": 1e+21}, "seebeck_coefficient_at_that_power_factor_microvolt_per_K": {"300 K": 224, "600 K": 240, "900 K": 257}, "gap_of_these_bands_eV": 8.1}, "structure": {"cell": {"a": 12.583, "b": 10.548, "c": 7.878, "beta": 127.99}, "sites": [["Th", "4g", 0, 0.2216, 0], ["Zr", "4i", 0.189, 0, 0.5706], ["Zr", "4i", 0.3514, 0, 0.2266], ["F", "2a", 0, 0, 0], ["F", "2c", 0, 0, 0.5], ["F", "4h", 0, 0.3882, 0.5], ["F", "4i", 0.2226, 0, 0.8606], ["F", "4i", 0.2881, 0, 0.4286], ["F", "8j", 0.0668, 0.3734, 0.8659], ["F", "8j", 0.08, 0.139, 0.3365], ["F", "8j", 0.1834, 0.3515, 0.2802], ["F", "8j", 0.212, 0.1441, 0.1123]], "relaxed_in": "r²SCAN", "starting_structure": "a measured one from the Crystallography Open Database"}, "ground_state": {"method": "r²SCAN", "program": "dft", "energy_above_hull_meV_per_atom": 1, "magnetic_order": "none"}, "notes_on_the_results": {"notes": ["The holes are so heavy that they may hop rather than move in bands, which the calculation assumes.", "The bands are r²SCAN's, corrected by a fit to HSE06's own levels at 36 k-points. Near the edges the fit misses a point that is left out of it by about 8 meV, on average.", "The bands have a gap of 8.10 eV, against a gap of 6.47 eV in r²SCAN with spin–orbit coupling. HSE06 places f bands only roughly, so these results would be unreliable if the narrow f bands of Th lay near a band edge, which this calculation doesn't tell.", "Within 0.3 eV of their top, the valence bands have maxima at the zone-boundary point k = (0, 1, 0) (one valley), at a point near k = (0.65, 0.02, 0.22) (2 valleys, 0.01 eV lower), at the zone-boundary point k = (0, 1, 0) (one valley, 0.14 eV lower), at a point near k = (0.63, 0.2, −0.07) (2 valleys, 0.19 eV lower) and further off at other points. Here k is in the reciprocal axes of the conventional cell. Valleys with a barrier of under 15 meV between them count as one.", "The highest power factor is sought among the dopings of 10¹⁷ to 10²¹ per cm³ that give the coefficient the carriers' own sign, and leave the Fermi level within 0.5 eV of the gap. At 300, 600 and 900 K it is still rising at one of those limits."]}, "run_times": {"this_property": ["r²SCAN+SOC single point with band energies, 4 runs (30 atoms, 3×3×3 k-mesh): from 26 s (bands at 6 k-points) to 62 s (bands at 35 k-points) on 16 vCPUs (Intel Xeon), summing to 3.2 min.", "Gaussian-process model of a hybrid's correction to the bands, 3 runs: 1 to 2 s each on 4 vCPUs (Intel Xeon), summing to 4 s.", "HSE06+SOC single point with band energies, 5 runs (30 atoms, 12 k-points, bands at 6 k-points, light settings): 2.5 to 3.4 min each on 32 vCPUs (Intel Xeon), summing to 15 min.", "BoltzTraP2, band interpolation and Boltzmann transport (30 atoms, 38 bands, 51 irreducible k-points): 6 s on 4 vCPUs (Intel Xeon).", "BoltzTraP2, band interpolation and search for valleys (30 atoms, 38 bands, 51 irreducible k-points): 2 s on 4 vCPUs (Intel Xeon).", "Together these used 9.1 vCPU-hours."]}}